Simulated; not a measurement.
{"formula": "Mn2TiSe4", "space_group": "Cm", "property": "lattice thermal conductivity", "of": {"temperature_K": 300}, "method": {"name": "the phonons' Boltzmann equation with three-phonon, four-phonon and isotope scattering but none by electrons or spins, and wave-like tunnelling between branches, on forces from r²SCAN", "program": "The DFT code, phono3py 4.13 and FourPhonon 1.3, with our own scripts for the force constants", "known_error": "In our test on six metals, against the lattice's part in published calculations that have the electrons' scattering, three came within 15% and three were about 2 to 4 times too high, and four carbides and nitrides that we checked for their high values were 4 to 9 times too high."}, "notes": ["The crystal is taken as perfectly ordered, and any mixing of its elements on one kind of site, as in a solid solution, would usually lower the conductivity, and greatly if their masses differ widely.", "The conductivity is a mean over directions, for the perfect lattice as it is at 0 K, whether or not that survives to this temperature.", "The force constants were fitted to the forces in 206 randomly displaced supercells, without the long-range forces of Born charges, which need a gap.", "The forces are those of the ferrimagnetic state that was calculated, at 0 K. Heat that the spins carry is left out, and so is their scattering of phonons. That scattering would lower the lattice's part, above all where the spins are disordered.", "In r²SCAN the crystal has no gap, or one of under 0.1 eV. Heat that electrons carry, which is most of a good metal's, is left out, and so is their scattering of phonons. In our test, InAs, InSb and black phosphorus, whose calculated gaps are under 0.1 eV, came within 13% of their measured conductivities. Cu, TiC and θ-TaN came within 15% of the lattice's part in published calculations that have that scattering, but W was 4 times as high. Al was about 2 to 3.5 times as high as published even without it. TiN, HfN, TaC and NbC, which were checked for their high values, were 4 to 9 times as high as published lattice parts.", "The strongest bonds set the cubic forces' share, which says little of a loosely held atom.", "The carriers' medians are weighted by the heat that each mode carries, and that of the free path needn't be the product of the other two. These medians follow whichever modes still carry the heat, so more scattering can raise them.", "Branches are counted from the lowest at each wavevector.", "The phonons' mesh has 1,530 wavevectors, and a listed mode's share of the heat is that of all its equivalent wavevectors together. The modes nearest Γ also stand for the longer waves that the mesh misses, so their shares, and those of the lowest frequencies, depend on the mesh.", "Tunnelling between branches is in the conductivity, and is left out of the shares of the heat and of the medians.", "An element's sites are numbered in the order in which the structure lists them.", "The heat capacity and the diffusivity too are the vibrations' alone.", "The supercells' electrons are smeared by 0.2 eV, which weakens any anomaly that comes from the Fermi surface.", "Wavevectors q are in the reciprocal axes of the conventional cell.", "The remaining notes are on the crystal's structure and ground state.", "r²SCAN can give a metal moments that are too large, or that the real one lacks, and can choose the wrong order."], "caution": "The crystal's structure or ground state is in some doubt; see the notes after the results.", "structure": {"cell": {"a": 13.765, "b": 3.683, "c": 6.559, "beta": 117.4}, "sites": [["Mn", "2a", 0, 0, 0], ["Mn", "2a", 0.2522, 0, 0.2799], ["Ti", "2a", 0.5146, 0, 0.5604], ["Se", "2a", 0.1387, 0, 0.8118], ["Se", "2a", 0.3826, 0, 0.7194], ["Se", "2a", 0.6239, 0, 0.3075], ["Se", "2a", 0.893, 0, 0.2558]], "relaxed_in": "r²SCAN", "starting_structure": "a calculated one, made by putting other elements into a structure from the Materials Project or the Crystallography Open Database and relaxing it with the learned potential PET-OMat"}, "values": {"conductivity_W_per_m_K": 1.5, "conductivity_by_axis_W_per_m_K": {"a": 1.1, "b": 2.1, "c": 1.1}, "principal_conductivities_W_per_m_K": [1.1, 1.2, 2.1], "isotopically_pure_conductivity_W_per_m_K": 1.5, "conductivity_in_100_nm_grains_W_per_m_K": 1.2, "conductivity_by_axis_within_one_100_nm_grain_W_per_m_K": {"a": 0.91, "b": 1.9, "c": 0.94}, "frequency_below_which_heat_is_carried_in_100_nm_grains_cm-1": {"50%": 53, "90%": 122}, "percent_of_heat_by_the_lowest_three_branches_in_100_nm_grains": 74, "lattice_thermal_diffusivity_mm2_per_s": 0.78, "isochoric_heat_capacity_MJ_per_m3_K": 1.88, "heat_carriers": {"median_free_path_nm": 9.4, "median_speed_km_per_s": 2.1, "median_lifetime_ps": 4.2, "percent_of_heat_capacity_that_carries_half_the_heat": 1.4}, "frequency_below_which_heat_is_carried_cm-1": {"50%": 48, "90%": 113}, "percent_of_heat_by_frequency_cm-1": {"0 to 20": 10, "20 to 40": 31, "40 to 60": 23, "60 to 80": 14, "80 to 100": 8, "100 to 120": 6, "120 to 140": 3, "140 to 160": 2, "over 160": 4}, "percent_of_heat_by_branch": {"1": 22, "2": 28, "3": 28, "4": 3, "5": 3, "6": 3, "7 to 21": 12}, "modes_that_carry_the_most_heat": [{"branch": 3, "at": "q = (1/5, 0, 0)", "equivalent_wavevectors": 2, "frequency_cm-1": 22, "speed_km_per_s": 3.9, "lifetime_ps": 41, "percent_of_heat": 3.2}, {"branch": 3, "at": "q = (0, 1/17, 0)", "equivalent_wavevectors": 2, "frequency_cm-1": 24, "speed_km_per_s": 4.3, "lifetime_ps": 25, "percent_of_heat": 2.5}, {"branch": 3, "at": "q = (0, 0, 1/9)", "equivalent_wavevectors": 2, "frequency_cm-1": 26, "speed_km_per_s": 4.0, "lifetime_ps": 18, "percent_of_heat": 1.6}, {"branch": 3, "at": "q = (1/5, 1/17, −1/9)", "equivalent_wavevectors": 4, "frequency_cm-1": 33, "speed_km_per_s": 3.9, "lifetime_ps": 11, "percent_of_heat": 1.5}, {"branch": 3, "at": "q = (0, 1/17, 1/9)", "equivalent_wavevectors": 4, "frequency_cm-1": 34, "speed_km_per_s": 4.0, "lifetime_ps": 9.7, "percent_of_heat": 1.5}, {"branch": 3, "at": "q = (1/5, 1/17, 0)", "equivalent_wavevectors": 4, "frequency_cm-1": 31, "speed_km_per_s": 3.9, "lifetime_ps": 10, "percent_of_heat": 1.4}, {"branch": 2, "at": "q = (1/5, 1/17, 0)", "equivalent_wavevectors": 4, "frequency_cm-1": 19, "speed_km_per_s": 2.3, "lifetime_ps": 29, "percent_of_heat": 1.4}, {"branch": 3, "at": "q = (1/5, 0, −1/9)", "equivalent_wavevectors": 2, "frequency_cm-1": 25, "speed_km_per_s": 3.9, "lifetime_ps": 14, "percent_of_heat": 1.3}], "heat_capacity_weighted_anharmonic_linewidth_percent_of_frequency": 4.0, "cubic_forces_at_classical_thermal_displacements_percent_of_harmonic": 21, "four_phonon_percent_of_heat_carrying_phonons_scattering": 7, "tunnelling_percent_of_conductivity": 15}, "ground_state": {"method": "r²SCAN", "program": "dft", "energy_above_hull_meV_per_atom": 47, "magnetic_order": "ferrimagnetic"}, "notes_on_the_results": {"notes": ["The direction of the lowest principal value lies 30° from a.", "The conductivity would be 7% higher without four-phonon scattering, and 1% lower in the relaxation-time approximation.", "Our own correction for the longest sound waves, which phono3py's mesh samples poorly, gives 9% of the conductivity.", "The grains' walls are taken to scatter every phonon. The conductivity in grains includes 0.22 W/(m K) of tunnelling, which was calculated again with the walls' scattering added to the modes' widths. The values by axis within one grain include tunnelling.", "Tunnelling isn't calculated again for the mean values without four-phonon scattering and with one isotope of each element, but is held at 0.22 W/(m K).", "By the fitted force constants, the lowest optical mode at Γ is 81 cm⁻¹, moving the atoms mostly along b, with 43% of its kinetic energy on Ti, 37% on Se (21% on Se1 and 16% on Se3) and 20% on Mn (16% on Mn2); and the lowest mode of the waves that double the cell, at the zone-boundary point q = (1, 0, 0), is 43 cm⁻¹, moving the atoms mostly along b, with 63% of its kinetic energy on Se (23% on Se2 and 18% on Se1), 23% on Mn (19% on Mn1) and 15% on Ti. A mode can be low because its atoms are heavy, so these shares needn't show which atom is held most loosely.", "A separate calculation of its harmonic spectrum, by frozen waves, found no imaginary mode at its own wavevectors.", "The remaining notes are on the crystal's structure and ground state.", "Its opposed Mn moments are equal, as in an antiferromagnet, and it counts as ferrimagnetic only because no symmetry relates their sites.", "The ground state's bands, in r²SCAN, touch or overlap only slightly, and that functional can close a real gap."]}, "run_times": {"this_property": ["Drawing of randomly displaced supercells: 1 s on 4 vCPUs (AMD EPYC).", "r²SCAN single point, 210 runs (spin-polarised): from 23 s (21 atoms, 36 k-points) to 2.4 min (35 atoms, 60 k-points) on 16 vCPUs, summing to 2.9 h.", "phono3py and FourPhonon, phonon Boltzmann transport with three-phonon scattering and randomly sampled four-phonon processes, after a fit of force constants to given forces (7 atoms, 1,530 three-phonon q-points): 5.0 min on 16 vCPUs (AMD EPYC).", "Together these used 48 vCPU-hours."]}}